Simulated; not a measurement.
{"formula": "Ca2PtGa2", "space_group": "C2/m", "property": "optical response and colour of a metal", "method": {"name": "r²SCAN", "program": "dft", "known_error": "In our tests on 21 metals, its reflectance near 633 nm missed the measured one by 4 percentage points in the median, but by 19 to 28 in copper, TiN and AuAl₂, and in an earlier test by 38 in VN."}, "notes": ["The spectrum is that of independent particles, without local fields or spin–orbit coupling. The free electrons' damping isn't calculated, but taken as 0.1 eV. The transitions between bands are smeared by 0.1 eV, and their lifetimes, which would smooth peaks and dips, are left out.", "A reflectance is a flat surface's at normal incidence, and the colour is that of its mirror reflection in daylight. They and ε are means over polarisations. The film is free-standing and has that mean ε, and the sunlight is AM1.5G. The sphere is far smaller than the wavelength, and a value for a range is a mean over photon energy.", "The lowest plasmon is taken as the first energy at which ε₁ rises through zero with an ε₂ under 2, or under 5 if that zero is sharp. The strongest peak of energy loss can lie far higher. Over 8 eV ε₁ often grazes zero, so the plasmon can be many eV wide, and another zero could have counted. Its energy hasn't been tested against measurement."], "values": {"unscreened_plasma_energy_of_free_electrons_eV": 3.28, "least_unscreened_plasma_energy_over_polarisations_eV": 1.99, "polarisation_of_plasmon_and_onset": "in the direction in which the crystal conducts best", "lowest_plasmon_eV": 12.38, "interband_onset_eV": null, "reflectance_percent": {"450 nm": 45, "550 nm": 54, "633 nm": 54, "650 nm": 54}, "permittivity_at_633_nm": {"ε1": -2.6, "ε2": 14}, "interband_ε2": {"0.5 eV": 69, "0.75 eV": 43, "1 eV": 31, "1.25 eV": 21, "1.5 eV": 16, "2 eV": 14, "3 eV": 8.8, "5 eV": 5.9}, "plasmonic_quality_−ε1/ε2_at_633_nm": 0.18, "colour_CIELAB": {"L*": 78, "a*": -4, "b*": 8, "C*": 8}, "sunlight_absorbed_by_an_opaque_piece_percent": 41, "daylight_through_a_10_nm_film_percent": 33, "width_of_hyperbolic_range_eV": 0.0, "absorption_of_a_small_sphere_in_water_um2_per_um3": {"400 to 700 nm": 26, "700 to 1350 nm": 6.8}, "mean_interband_ε2_from_800_to_2500_nm": 33}, "structure": {"cell": {"a": 10.686, "b": 4.428, "c": 10.698, "beta": 116.6}, "sites": [["Ca", "4i", 0.0002, 0, 0.1682], ["Ca", "4i", 0.193, 0, 0.6146], ["Pt", "4i", 0.2822, 0, 0.1598], ["Ga", "4i", 0.3335, 0, 0.9417], ["Ga", "4i", 0.4906, 0, 0.6151]], "relaxed_in": "r²SCAN", "starting_structure": "a calculated one from the Alexandria database"}, "ground_state": {"method": "r²SCAN", "program": "dft", "energy_above_hull_meV_per_atom": 39, "magnetic_order": "none"}, "notes_on_the_results": {"notes": ["The free electrons' plasma energy is 3.28 eV (4.0 along b, 3.5 nearly perpendicular to the ab plane and 2.0 at 6° from a). The plasmon is given for light polarised in the direction in which the crystal conducts best. That polarisation's ε₁ first rises through zero at 4.29 eV, but with an ε₂ of 5.0 that is too damped to count as a plasmon. With such a loss a zero counts only if its width is under a fifth of its energy, and this one's width is 3.33 eV. The lowest zero that is sharp, or has little loss, is the plasmon at 12.38 eV.", "Up to 8 eV, the mean ε₂ of the transitions between bands has a local peak of 6.0 at 4.8 eV. For light polarised in the direction in which the crystal conducts best, the ε₂ of the transitions between bands is already over 1 at 0.3 eV, the lowest energy that is looked at, so no onset is given. A clear window, in which it stays under 1 just above the plasmon, is looked for only where the plasmon lies under 5 eV.", "At 633 nm, by axis, ε is −5.5 + 10i along b, −5.1 + 15i at 39° from c and 2.7 + 17i at 12° from a. Depending on the polarisation, the reflectance runs from 49 to 57%, a contrast of 7 points by the unrounded values.", "Between 0.5 and 5 eV, a small sphere of it in water absorbs with its most prominent peak at 3.86 eV, where its cross-section for each volume is 69 μm² per μm³ and ε is −2.5 + 5.0i for the polarisation that absorbs most. The sphere's plasmon needs ε₁ near −3.5 and a small ε₂.", "From 0.3 eV, the lowest energy that is looked at, to 0.99 eV, ε₁ is negative for one polarisation and positive for another, and that is the widest of several such stretches. But to count as hyperbolic it has to be larger in size than ε₂ in both, and no such range is 0.05 eV wide. Within that stretch it comes nearest at 0.39 eV, where ε is −115 + 132i along b and 14 + 67i at 3° from a."]}, "run_times": {"this_property": ["r²SCAN single point with independent-particle optics (10 atoms, 288 k-points, 144-point k-mesh for the optics, 159 bands, k·p interpolation between the k-points): 38 s on 16 vCPUs (AMD EPYC)."]}}